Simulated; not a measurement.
{"series": "2 F, at the vacancy that N274 leaves in a stack of Si₃N₄ on the polar faces of Al₀.₂₅Ga₀.₇₅N, and in stacks of the same bonding, by the channel's share of Al", "what_changes": "the channel's share of Al", "about": "These values are gathered from the members' own records, and the series may have further members that aren't given here. A pair of members is compared in the methods that have both. The methods disagree on it if two put it in opposite orders, each by more than any stated margin, and it's otherwise too close to tell if one is within that margin. Signs are counted likewise. A percentage is null where the mean size is within the margin. Agreement between methods doesn't show that they're right.", "quantities": [{"quantity": "the binding energy against the free atoms or radicals, in eV, with the Fermi level at mid-gap in the material that each member names", "methods_and_checks": [{"for": ["0%: a vacancy of N, with GaN"], "about": "Plane-wave PAW DFT, with waves that fade out about a cutoff of 510 eV and end at 561, the one k-point (¼, ¼, ¼) and 0.01 eV of Gaussian smearing. The meta-GGA r²SCAN and the screened hybrid HSE06 each relaxed all the atoms, at a fixed lattice. The learned potential PET-MAD proposed the forms. Each defect is in its lowest held charge, and a group such as OH is whole unless a note says otherwise. A layer's band edges are calculated apart, in the same functional on a k-mesh, and lined up by the potential at its inner atoms. They are the bulk material's, and lack a thin layer's confinement, though a monolayer's are those of the lone sheet. A crystal's have r²SCAN's shift from spin–orbit coupling, which nothing else has, and a glass's lie in the tails of its bands. Against 10 measured activation energies of H₂'s reaction with dangling bonds and of the H's loss, with zero-point terms, HSE06 was 0.35 eV off on average (16% of their size). That missed our marks, but beat predicting no change between like cases. The others' mean misses were: HISS 0.36 eV (17%), r²SCAN 0.39 eV (18%). At the Si and Ge of a channel, its barriers counted from H₂ in the gas were on average 0.33 eV too low (21%), and its energies to free an H atom 0.48 eV too high (18%). Some of the measured barriers count from H₂ dissolved in the oxide, which could move that first error by 0.1 eV (6%) either way. Those are all in Si, SiGe, SiC or SiO₂, and no other material's, passivant's or step's energy was checked. r²SCAN's anharmonic X–H stretches were on average 2.6% from 12 measured ones, some of them on free surfaces. That failed our check, as it did no better between like cases than predicting no change. Against 10 measured levels of dangling bonds at Si and SiC under SiO₂, HSE06 was 0.58 eV off on average (28% of the gap). That failed our check, as it did no better between like cases than predicting no change. On Si its +1/0 levels were on average 0.31 eV too low (28%), and its 0/−1 levels 0.13 eV too high (12%). On SiC those of a C adatom over a second-layer C, which may not be the measured centre, were 2.01 eV too high (62%). On the hollow site, which was tried afterwards, its +1/0 level was 0.43 eV too low (13%), and its 0/−1 level 0.92 eV too high (28%). Against 46 measured levels of main-group defects in bulk crystals, placed in the middle of such stacks' channels, HSE06 gave a value for 43, and was 0.13 eV off on average (7% of the gap). That missed our marks, but beat predicting no change between like cases. Against 24 measured levels of transition metals placed likewise, HSE06 was 0.18 eV off on average (13% of the gap). That passed our check. Against 9 measured levels in insulators, which are less surely assigned, HSE06 gave a value for 7, and was 0.54 eV off on average (8% of the insulator's calculated gap), mostly too low. That missed our marks, but beat predicting no change between like cases. Against 36 measured valence offsets at insulators, HSE06 was 0.73 eV off on average (36% of their size), mostly too low. That missed our marks, but beat predicting no change between like cases. HSE06's isotropic hyperfine couplings were a median of 22% from 9 measured ones. That missed our marks, but beat predicting no change between like cases. For Si₃N₄ on the polar faces of GaN, the HSE06 barrier for holes from amorphous Si₃N₄ into GaN, at its (0001) face, is 0.10 eV (23%) over the median of 4 laboratories' measurements, which span 1.6 eV. For Si₃N₄ on the polar faces of GaN, the HSE06 barrier for holes from GaN into amorphous Si₃N₄, at its (000-1) face, is 0.51 eV (11% of the latter layer's calculated gap) under the median of 2 laboratories' measurements. At the nitride's K centre (a dangling bond on Si with three N behind it), HSE06 had the neutral's spin on that Si, as measured, at 6 of 6 sites, and the measured negative U at 2 of 6 sites (with no value at 1). The mean of its two levels was 1.22 eV too low (27% of the gap). This is no independent check. "}, {"for": ["25%: a vacancy of N, with Al₀.₂₅Ga₀.₇₅N"], "about": "Plane-wave PAW DFT, with waves that fade out about a cutoff of 510 eV and end at 561, the one k-point (¼, ¼, ¼) and 0.01 eV of Gaussian smearing. The meta-GGA r²SCAN and the screened hybrid HSE06 each relaxed all the atoms, at a fixed lattice. The learned potential PET-MAD proposed the forms. Each defect is in its lowest held charge, and a group such as OH is whole unless a note says otherwise. A layer's band edges are calculated apart, in the same functional on a k-mesh, and lined up by the potential at its inner atoms. They are the bulk material's, and lack a thin layer's confinement, though a monolayer's are those of the lone sheet. A crystal's have r²SCAN's shift from spin–orbit coupling, which nothing else has, and a glass's lie in the tails of its bands. Against 10 measured activation energies of H₂'s reaction with dangling bonds and of the H's loss, with zero-point terms, HSE06 was 0.35 eV off on average (16% of their size). That missed our marks, but beat predicting no change between like cases. The others' mean misses were: HISS 0.36 eV (17%), r²SCAN 0.39 eV (18%). At the Si and Ge of a channel, its barriers counted from H₂ in the gas were on average 0.33 eV too low (21%), and its energies to free an H atom 0.48 eV too high (18%). Some of the measured barriers count from H₂ dissolved in the oxide, which could move that first error by 0.1 eV (6%) either way. Those are all in Si, SiGe, SiC or SiO₂, and no other material's, passivant's or step's energy was checked. r²SCAN's anharmonic X–H stretches were on average 2.6% from 12 measured ones, some of them on free surfaces. That failed our check, as it did no better between like cases than predicting no change. Against 10 measured levels of dangling bonds at Si and SiC under SiO₂, HSE06 was 0.58 eV off on average (28% of the gap). That failed our check, as it did no better between like cases than predicting no change. On Si its +1/0 levels were on average 0.31 eV too low (28%), and its 0/−1 levels 0.13 eV too high (12%). On SiC those of a C adatom over a second-layer C, which may not be the measured centre, were 2.01 eV too high (62%). On the hollow site, which was tried afterwards, its +1/0 level was 0.43 eV too low (13%), and its 0/−1 level 0.92 eV too high (28%). Against 46 measured levels of main-group defects in bulk crystals, placed in the middle of such stacks' channels, HSE06 gave a value for 43, and was 0.13 eV off on average (7% of the gap). That missed our marks, but beat predicting no change between like cases. Against 24 measured levels of transition metals placed likewise, HSE06 was 0.18 eV off on average (13% of the gap). That passed our check. Against 9 measured levels in insulators, which are less surely assigned, HSE06 gave a value for 7, and was 0.54 eV off on average (8% of the insulator's calculated gap), mostly too low. That missed our marks, but beat predicting no change between like cases. Against 36 measured valence offsets at insulators, HSE06 was 0.73 eV off on average (36% of their size), mostly too low. That missed our marks, but beat predicting no change between like cases. HSE06's isotropic hyperfine couplings were a median of 22% from 9 measured ones. That missed our marks, but beat predicting no change between like cases. For Si₃N₄ on the polar faces of Al₀.₂₅Ga₀.₇₅N, the HSE06 barrier for holes from Al₀.₂₅Ga₀.₇₅N into amorphous Si₃N₄, at its (0001) face, is 0.83 eV (19% of the latter layer's calculated gap) under one laboratory's measurement. For Si₃N₄ on the polar faces of Al₀.₂₅Ga₀.₇₅N, the HSE06 barrier for electrons from Al₀.₂₅Ga₀.₇₅N into amorphous Si₃N₄, at its (0001) face, is 0.70 eV (94%) over one laboratory's measurement. At the nitride's K centre (a dangling bond on Si with three N behind it), HSE06 had the neutral's spin on that Si, as measured, at 6 of 6 sites, and the measured negative U at 2 of 6 sites (with no value at 1). The mean of its two levels was 1.22 eV too low (27% of the gap). This is no independent check. "}], "members": [{"member": "0%: a vacancy of N, with GaN", "note": "At mid-gap HSE06 has the charge +1 when bare, and +1 with the passivant. ", "HSE06": 9.12, "HISS": 9.61, "r²SCAN": 9.64}, {"member": "25%: a vacancy of N, with Al₀.₂₅Ga₀.₇₅N", "note": "At mid-gap HSE06 has the charge +1 when bare, and +1 with the passivant. In HSE06's charge −2 the passivant has left the defect's own atoms, and bonds to Si221 and Si232. In HSE06's charge −3 the passivant has left the defect's own atoms, and bonds to Si221 and Si232.", "HSE06": 8.64, "HISS": 8.94, "r²SCAN": 9.23}], "agreement": {"margin": 0.05, "all methods": {"on_each_member's_sign": {"agree": 2, "disagree": 0}, "on_each_pair's_order": {"agree": 1, "disagree": 0}}, "HISS against HSE06": {"on_each_member's_sign": {"agree": 2, "disagree": 0}, "on_each_pair's_order": {"agree": 1, "disagree": 0}, "mean_difference": 0.395, "mean_absolute_difference_as_percent_of_the_mean_size": 4.4, "mean_absolute_difference_in_changes_between_members_as_percent_of_their_mean_size": 39.6}, "r²SCAN against HSE06": {"on_each_member's_sign": {"agree": 2, "disagree": 0}, "on_each_pair's_order": {"agree": 1, "disagree": 0}, "mean_difference": 0.555, "mean_absolute_difference_as_percent_of_the_mean_size": 6.3, "mean_absolute_difference_in_changes_between_members_as_percent_of_their_mean_size": 14.6}}}, {"quantity": "the energy that passivation takes up, in eV, with atoms exchanged with their elements and the Fermi level at mid-gap in the material that each member names", "methods_and_checks": [{"for": ["0%: a vacancy of N, with GaN"], "about": "Plane-wave PAW DFT, with waves that fade out about a cutoff of 510 eV and end at 561, the one k-point (¼, ¼, ¼) and 0.01 eV of Gaussian smearing. The meta-GGA r²SCAN and the screened hybrid HSE06 each relaxed all the atoms, at a fixed lattice. The learned potential PET-MAD proposed the forms. Each defect is in its lowest held charge, and a group such as OH is whole unless a note says otherwise. A layer's band edges are calculated apart, in the same functional on a k-mesh, and lined up by the potential at its inner atoms. They are the bulk material's, and lack a thin layer's confinement, though a monolayer's are those of the lone sheet. A crystal's have r²SCAN's shift from spin–orbit coupling, which nothing else has, and a glass's lie in the tails of its bands. Against 10 measured activation energies of H₂'s reaction with dangling bonds and of the H's loss, with zero-point terms, HSE06 was 0.35 eV off on average (16% of their size). That missed our marks, but beat predicting no change between like cases. The others' mean misses were: HISS 0.36 eV (17%), r²SCAN 0.39 eV (18%). At the Si and Ge of a channel, its barriers counted from H₂ in the gas were on average 0.33 eV too low (21%), and its energies to free an H atom 0.48 eV too high (18%). Some of the measured barriers count from H₂ dissolved in the oxide, which could move that first error by 0.1 eV (6%) either way. Those are all in Si, SiGe, SiC or SiO₂, and no other material's, passivant's or step's energy was checked. r²SCAN's anharmonic X–H stretches were on average 2.6% from 12 measured ones, some of them on free surfaces. That failed our check, as it did no better between like cases than predicting no change. Against 10 measured levels of dangling bonds at Si and SiC under SiO₂, HSE06 was 0.58 eV off on average (28% of the gap). That failed our check, as it did no better between like cases than predicting no change. On Si its +1/0 levels were on average 0.31 eV too low (28%), and its 0/−1 levels 0.13 eV too high (12%). On SiC those of a C adatom over a second-layer C, which may not be the measured centre, were 2.01 eV too high (62%). On the hollow site, which was tried afterwards, its +1/0 level was 0.43 eV too low (13%), and its 0/−1 level 0.92 eV too high (28%). Against 46 measured levels of main-group defects in bulk crystals, placed in the middle of such stacks' channels, HSE06 gave a value for 43, and was 0.13 eV off on average (7% of the gap). That missed our marks, but beat predicting no change between like cases. Against 24 measured levels of transition metals placed likewise, HSE06 was 0.18 eV off on average (13% of the gap). That passed our check. Against 9 measured levels in insulators, which are less surely assigned, HSE06 gave a value for 7, and was 0.54 eV off on average (8% of the insulator's calculated gap), mostly too low. That missed our marks, but beat predicting no change between like cases. Against 36 measured valence offsets at insulators, HSE06 was 0.73 eV off on average (36% of their size), mostly too low. That missed our marks, but beat predicting no change between like cases. HSE06's isotropic hyperfine couplings were a median of 22% from 9 measured ones. That missed our marks, but beat predicting no change between like cases. For Si₃N₄ on the polar faces of GaN, the HSE06 barrier for holes from amorphous Si₃N₄ into GaN, at its (0001) face, is 0.10 eV (23%) over the median of 4 laboratories' measurements, which span 1.6 eV. For Si₃N₄ on the polar faces of GaN, the HSE06 barrier for holes from GaN into amorphous Si₃N₄, at its (000-1) face, is 0.51 eV (11% of the latter layer's calculated gap) under the median of 2 laboratories' measurements. At the nitride's K centre (a dangling bond on Si with three N behind it), HSE06 had the neutral's spin on that Si, as measured, at 6 of 6 sites, and the measured negative U at 2 of 6 sites (with no value at 1). The mean of its two levels was 1.22 eV too low (27% of the gap). This is no independent check. "}, {"for": ["25%: a vacancy of N, with Al₀.₂₅Ga₀.₇₅N"], "about": "Plane-wave PAW DFT, with waves that fade out about a cutoff of 510 eV and end at 561, the one k-point (¼, ¼, ¼) and 0.01 eV of Gaussian smearing. The meta-GGA r²SCAN and the screened hybrid HSE06 each relaxed all the atoms, at a fixed lattice. The learned potential PET-MAD proposed the forms. Each defect is in its lowest held charge, and a group such as OH is whole unless a note says otherwise. A layer's band edges are calculated apart, in the same functional on a k-mesh, and lined up by the potential at its inner atoms. They are the bulk material's, and lack a thin layer's confinement, though a monolayer's are those of the lone sheet. A crystal's have r²SCAN's shift from spin–orbit coupling, which nothing else has, and a glass's lie in the tails of its bands. Against 10 measured activation energies of H₂'s reaction with dangling bonds and of the H's loss, with zero-point terms, HSE06 was 0.35 eV off on average (16% of their size). That missed our marks, but beat predicting no change between like cases. The others' mean misses were: HISS 0.36 eV (17%), r²SCAN 0.39 eV (18%). At the Si and Ge of a channel, its barriers counted from H₂ in the gas were on average 0.33 eV too low (21%), and its energies to free an H atom 0.48 eV too high (18%). Some of the measured barriers count from H₂ dissolved in the oxide, which could move that first error by 0.1 eV (6%) either way. Those are all in Si, SiGe, SiC or SiO₂, and no other material's, passivant's or step's energy was checked. r²SCAN's anharmonic X–H stretches were on average 2.6% from 12 measured ones, some of them on free surfaces. That failed our check, as it did no better between like cases than predicting no change. Against 10 measured levels of dangling bonds at Si and SiC under SiO₂, HSE06 was 0.58 eV off on average (28% of the gap). That failed our check, as it did no better between like cases than predicting no change. On Si its +1/0 levels were on average 0.31 eV too low (28%), and its 0/−1 levels 0.13 eV too high (12%). On SiC those of a C adatom over a second-layer C, which may not be the measured centre, were 2.01 eV too high (62%). On the hollow site, which was tried afterwards, its +1/0 level was 0.43 eV too low (13%), and its 0/−1 level 0.92 eV too high (28%). Against 46 measured levels of main-group defects in bulk crystals, placed in the middle of such stacks' channels, HSE06 gave a value for 43, and was 0.13 eV off on average (7% of the gap). That missed our marks, but beat predicting no change between like cases. Against 24 measured levels of transition metals placed likewise, HSE06 was 0.18 eV off on average (13% of the gap). That passed our check. Against 9 measured levels in insulators, which are less surely assigned, HSE06 gave a value for 7, and was 0.54 eV off on average (8% of the insulator's calculated gap), mostly too low. That missed our marks, but beat predicting no change between like cases. Against 36 measured valence offsets at insulators, HSE06 was 0.73 eV off on average (36% of their size), mostly too low. That missed our marks, but beat predicting no change between like cases. HSE06's isotropic hyperfine couplings were a median of 22% from 9 measured ones. That missed our marks, but beat predicting no change between like cases. For Si₃N₄ on the polar faces of Al₀.₂₅Ga₀.₇₅N, the HSE06 barrier for holes from Al₀.₂₅Ga₀.₇₅N into amorphous Si₃N₄, at its (0001) face, is 0.83 eV (19% of the latter layer's calculated gap) under one laboratory's measurement. For Si₃N₄ on the polar faces of Al₀.₂₅Ga₀.₇₅N, the HSE06 barrier for electrons from Al₀.₂₅Ga₀.₇₅N into amorphous Si₃N₄, at its (0001) face, is 0.70 eV (94%) over one laboratory's measurement. At the nitride's K centre (a dangling bond on Si with three N behind it), HSE06 had the neutral's spin on that Si, as measured, at 6 of 6 sites, and the measured negative U at 2 of 6 sites (with no value at 1). The mean of its two levels was 1.22 eV too low (27% of the gap). This is no independent check. "}], "members": [{"member": "0%: a vacancy of N, with GaN", "note": "At mid-gap HSE06 has the charge +1 when bare, and +1 with the passivant. ", "HSE06": -7.57, "HISS": -8.31, "r²SCAN": -7.93}, {"member": "25%: a vacancy of N, with Al₀.₂₅Ga₀.₇₅N", "note": "At mid-gap HSE06 has the charge +1 when bare, and +1 with the passivant. In HSE06's charge −2 the passivant has left the defect's own atoms, and bonds to Si221 and Si232. In HSE06's charge −3 the passivant has left the defect's own atoms, and bonds to Si221 and Si232.", "HSE06": -7.09, "HISS": -7.64, "r²SCAN": -7.52}], "agreement": {"margin": 0.05, "all methods": {"on_each_member's_sign": {"agree": 2, "disagree": 0}, "on_each_pair's_order": {"agree": 1, "disagree": 0}}, "HISS against HSE06": {"on_each_member's_sign": {"agree": 2, "disagree": 0}, "on_each_pair's_order": {"agree": 1, "disagree": 0}, "mean_difference": -0.645, "mean_absolute_difference_as_percent_of_the_mean_size": 8.8, "mean_absolute_difference_in_changes_between_members_as_percent_of_their_mean_size": 39.6}, "r²SCAN against HSE06": {"on_each_member's_sign": {"agree": 2, "disagree": 0}, "on_each_pair's_order": {"agree": 1, "disagree": 0}, "mean_difference": -0.395, "mean_absolute_difference_as_percent_of_the_mean_size": 5.4, "mean_absolute_difference_in_changes_between_members_as_percent_of_their_mean_size": 14.6}}}, {"quantity": "the level +2/+1 with the passivant, in eV over the valence edge of the material that each member names", "methods_and_checks": [{"for": ["0%: a vacancy of N, with GaN"], "about": "Plane-wave PAW DFT, with waves that fade out about a cutoff of 510 eV and end at 561, the one k-point (¼, ¼, ¼) and 0.01 eV of Gaussian smearing. The meta-GGA r²SCAN and the screened hybrid HSE06 each relaxed all the atoms, at a fixed lattice. The learned potential PET-MAD proposed the forms. Each defect is in its lowest held charge, and a group such as OH is whole unless a note says otherwise. A layer's band edges are calculated apart, in the same functional on a k-mesh, and lined up by the potential at its inner atoms. They are the bulk material's, and lack a thin layer's confinement, though a monolayer's are those of the lone sheet. A crystal's have r²SCAN's shift from spin–orbit coupling, which nothing else has, and a glass's lie in the tails of its bands. Against 10 measured activation energies of H₂'s reaction with dangling bonds and of the H's loss, with zero-point terms, HSE06 was 0.35 eV off on average (16% of their size). That missed our marks, but beat predicting no change between like cases. The others' mean misses were: HISS 0.36 eV (17%), r²SCAN 0.39 eV (18%). At the Si and Ge of a channel, its barriers counted from H₂ in the gas were on average 0.33 eV too low (21%), and its energies to free an H atom 0.48 eV too high (18%). Some of the measured barriers count from H₂ dissolved in the oxide, which could move that first error by 0.1 eV (6%) either way. Those are all in Si, SiGe, SiC or SiO₂, and no other material's, passivant's or step's energy was checked. r²SCAN's anharmonic X–H stretches were on average 2.6% from 12 measured ones, some of them on free surfaces. That failed our check, as it did no better between like cases than predicting no change. Against 10 measured levels of dangling bonds at Si and SiC under SiO₂, HSE06 was 0.58 eV off on average (28% of the gap). That failed our check, as it did no better between like cases than predicting no change. On Si its +1/0 levels were on average 0.31 eV too low (28%), and its 0/−1 levels 0.13 eV too high (12%). On SiC those of a C adatom over a second-layer C, which may not be the measured centre, were 2.01 eV too high (62%). On the hollow site, which was tried afterwards, its +1/0 level was 0.43 eV too low (13%), and its 0/−1 level 0.92 eV too high (28%). Against 46 measured levels of main-group defects in bulk crystals, placed in the middle of such stacks' channels, HSE06 gave a value for 43, and was 0.13 eV off on average (7% of the gap). That missed our marks, but beat predicting no change between like cases. Against 24 measured levels of transition metals placed likewise, HSE06 was 0.18 eV off on average (13% of the gap). That passed our check. Against 9 measured levels in insulators, which are less surely assigned, HSE06 gave a value for 7, and was 0.54 eV off on average (8% of the insulator's calculated gap), mostly too low. That missed our marks, but beat predicting no change between like cases. Against 36 measured valence offsets at insulators, HSE06 was 0.73 eV off on average (36% of their size), mostly too low. That missed our marks, but beat predicting no change between like cases. HSE06's isotropic hyperfine couplings were a median of 22% from 9 measured ones. That missed our marks, but beat predicting no change between like cases. For Si₃N₄ on the polar faces of GaN, the HSE06 barrier for holes from amorphous Si₃N₄ into GaN, at its (0001) face, is 0.10 eV (23%) over the median of 4 laboratories' measurements, which span 1.6 eV. For Si₃N₄ on the polar faces of GaN, the HSE06 barrier for holes from GaN into amorphous Si₃N₄, at its (000-1) face, is 0.51 eV (11% of the latter layer's calculated gap) under the median of 2 laboratories' measurements. At the nitride's K centre (a dangling bond on Si with three N behind it), HSE06 had the neutral's spin on that Si, as measured, at 6 of 6 sites, and the measured negative U at 2 of 6 sites (with no value at 1). The mean of its two levels was 1.22 eV too low (27% of the gap). This is no independent check. "}, {"for": ["25%: a vacancy of N, with Al₀.₂₅Ga₀.₇₅N"], "about": "Plane-wave PAW DFT, with waves that fade out about a cutoff of 510 eV and end at 561, the one k-point (¼, ¼, ¼) and 0.01 eV of Gaussian smearing. The meta-GGA r²SCAN and the screened hybrid HSE06 each relaxed all the atoms, at a fixed lattice. The learned potential PET-MAD proposed the forms. Each defect is in its lowest held charge, and a group such as OH is whole unless a note says otherwise. A layer's band edges are calculated apart, in the same functional on a k-mesh, and lined up by the potential at its inner atoms. They are the bulk material's, and lack a thin layer's confinement, though a monolayer's are those of the lone sheet. A crystal's have r²SCAN's shift from spin–orbit coupling, which nothing else has, and a glass's lie in the tails of its bands. Against 10 measured activation energies of H₂'s reaction with dangling bonds and of the H's loss, with zero-point terms, HSE06 was 0.35 eV off on average (16% of their size). That missed our marks, but beat predicting no change between like cases. The others' mean misses were: HISS 0.36 eV (17%), r²SCAN 0.39 eV (18%). At the Si and Ge of a channel, its barriers counted from H₂ in the gas were on average 0.33 eV too low (21%), and its energies to free an H atom 0.48 eV too high (18%). Some of the measured barriers count from H₂ dissolved in the oxide, which could move that first error by 0.1 eV (6%) either way. Those are all in Si, SiGe, SiC or SiO₂, and no other material's, passivant's or step's energy was checked. r²SCAN's anharmonic X–H stretches were on average 2.6% from 12 measured ones, some of them on free surfaces. That failed our check, as it did no better between like cases than predicting no change. Against 10 measured levels of dangling bonds at Si and SiC under SiO₂, HSE06 was 0.58 eV off on average (28% of the gap). That failed our check, as it did no better between like cases than predicting no change. On Si its +1/0 levels were on average 0.31 eV too low (28%), and its 0/−1 levels 0.13 eV too high (12%). On SiC those of a C adatom over a second-layer C, which may not be the measured centre, were 2.01 eV too high (62%). On the hollow site, which was tried afterwards, its +1/0 level was 0.43 eV too low (13%), and its 0/−1 level 0.92 eV too high (28%). Against 46 measured levels of main-group defects in bulk crystals, placed in the middle of such stacks' channels, HSE06 gave a value for 43, and was 0.13 eV off on average (7% of the gap). That missed our marks, but beat predicting no change between like cases. Against 24 measured levels of transition metals placed likewise, HSE06 was 0.18 eV off on average (13% of the gap). That passed our check. Against 9 measured levels in insulators, which are less surely assigned, HSE06 gave a value for 7, and was 0.54 eV off on average (8% of the insulator's calculated gap), mostly too low. That missed our marks, but beat predicting no change between like cases. Against 36 measured valence offsets at insulators, HSE06 was 0.73 eV off on average (36% of their size), mostly too low. That missed our marks, but beat predicting no change between like cases. HSE06's isotropic hyperfine couplings were a median of 22% from 9 measured ones. That missed our marks, but beat predicting no change between like cases. For Si₃N₄ on the polar faces of Al₀.₂₅Ga₀.₇₅N, the HSE06 barrier for holes from Al₀.₂₅Ga₀.₇₅N into amorphous Si₃N₄, at its (0001) face, is 0.83 eV (19% of the latter layer's calculated gap) under one laboratory's measurement. For Si₃N₄ on the polar faces of Al₀.₂₅Ga₀.₇₅N, the HSE06 barrier for electrons from Al₀.₂₅Ga₀.₇₅N into amorphous Si₃N₄, at its (0001) face, is 0.70 eV (94%) over one laboratory's measurement. At the nitride's K centre (a dangling bond on Si with three N behind it), HSE06 had the neutral's spin on that Si, as measured, at 6 of 6 sites, and the measured negative U at 2 of 6 sites (with no value at 1). The mean of its two levels was 1.22 eV too low (27% of the gap). This is no independent check. "}], "members": [{"member": "0%: a vacancy of N, with GaN", "HSE06": 0.59, "HISS": 1.19, "TASK": 0.14, "r²SCAN": 0.11}, {"member": "25%: a vacancy of N, with Al₀.₂₅Ga₀.₇₅N", "note": "In HSE06's charge −2 the passivant has left the defect's own atoms, and bonds to Si221 and Si232. In HSE06's charge −3 the passivant has left the defect's own atoms, and bonds to Si221 and Si232.", "HSE06": 0.95, "HISS": 1.57, "TASK": 0.43, "r²SCAN": 0.46}], "agreement": {"margin": 0.05, "HISS against HSE06": {"on_each_member's_sign": {"agree": 2, "disagree": 0}, "on_each_pair's_order": {"agree": 1, "disagree": 0}, "mean_difference": 0.61, "mean_absolute_difference_as_percent_of_the_mean_size": 79.2, "mean_absolute_difference_in_changes_between_members_as_percent_of_their_mean_size": 5.6}, "TASK against HSE06": {"on_each_member's_sign": {"agree": 2, "disagree": 0}, "on_each_pair's_order": {"agree": 1, "disagree": 0}, "mean_difference": -0.485, "mean_absolute_difference_as_percent_of_the_mean_size": 63.0, "mean_absolute_difference_in_changes_between_members_as_percent_of_their_mean_size": 19.4}, "r²SCAN against HSE06": {"on_each_member's_sign": {"agree": 2, "disagree": 0}, "on_each_pair's_order": {"agree": 1, "disagree": 0}, "mean_difference": -0.485, "mean_absolute_difference_as_percent_of_the_mean_size": 63.0, "mean_absolute_difference_in_changes_between_members_as_percent_of_their_mean_size": 2.8}}}, {"quantity": "the level +1/0 with the passivant, in eV over the valence edge of the material that each member names", "methods_and_checks": [{"for": ["0%: a vacancy of N, with GaN"], "about": "Plane-wave PAW DFT, with waves that fade out about a cutoff of 510 eV and end at 561, the one k-point (¼, ¼, ¼) and 0.01 eV of Gaussian smearing. The meta-GGA r²SCAN and the screened hybrid HSE06 each relaxed all the atoms, at a fixed lattice. The learned potential PET-MAD proposed the forms. Each defect is in its lowest held charge, and a group such as OH is whole unless a note says otherwise. A layer's band edges are calculated apart, in the same functional on a k-mesh, and lined up by the potential at its inner atoms. They are the bulk material's, and lack a thin layer's confinement, though a monolayer's are those of the lone sheet. A crystal's have r²SCAN's shift from spin–orbit coupling, which nothing else has, and a glass's lie in the tails of its bands. Against 10 measured activation energies of H₂'s reaction with dangling bonds and of the H's loss, with zero-point terms, HSE06 was 0.35 eV off on average (16% of their size). That missed our marks, but beat predicting no change between like cases. The others' mean misses were: HISS 0.36 eV (17%), r²SCAN 0.39 eV (18%). At the Si and Ge of a channel, its barriers counted from H₂ in the gas were on average 0.33 eV too low (21%), and its energies to free an H atom 0.48 eV too high (18%). Some of the measured barriers count from H₂ dissolved in the oxide, which could move that first error by 0.1 eV (6%) either way. Those are all in Si, SiGe, SiC or SiO₂, and no other material's, passivant's or step's energy was checked. r²SCAN's anharmonic X–H stretches were on average 2.6% from 12 measured ones, some of them on free surfaces. That failed our check, as it did no better between like cases than predicting no change. Against 10 measured levels of dangling bonds at Si and SiC under SiO₂, HSE06 was 0.58 eV off on average (28% of the gap). That failed our check, as it did no better between like cases than predicting no change. On Si its +1/0 levels were on average 0.31 eV too low (28%), and its 0/−1 levels 0.13 eV too high (12%). On SiC those of a C adatom over a second-layer C, which may not be the measured centre, were 2.01 eV too high (62%). On the hollow site, which was tried afterwards, its +1/0 level was 0.43 eV too low (13%), and its 0/−1 level 0.92 eV too high (28%). Against 46 measured levels of main-group defects in bulk crystals, placed in the middle of such stacks' channels, HSE06 gave a value for 43, and was 0.13 eV off on average (7% of the gap). That missed our marks, but beat predicting no change between like cases. Against 24 measured levels of transition metals placed likewise, HSE06 was 0.18 eV off on average (13% of the gap). That passed our check. Against 9 measured levels in insulators, which are less surely assigned, HSE06 gave a value for 7, and was 0.54 eV off on average (8% of the insulator's calculated gap), mostly too low. That missed our marks, but beat predicting no change between like cases. Against 36 measured valence offsets at insulators, HSE06 was 0.73 eV off on average (36% of their size), mostly too low. That missed our marks, but beat predicting no change between like cases. HSE06's isotropic hyperfine couplings were a median of 22% from 9 measured ones. That missed our marks, but beat predicting no change between like cases. For Si₃N₄ on the polar faces of GaN, the HSE06 barrier for holes from amorphous Si₃N₄ into GaN, at its (0001) face, is 0.10 eV (23%) over the median of 4 laboratories' measurements, which span 1.6 eV. For Si₃N₄ on the polar faces of GaN, the HSE06 barrier for holes from GaN into amorphous Si₃N₄, at its (000-1) face, is 0.51 eV (11% of the latter layer's calculated gap) under the median of 2 laboratories' measurements. At the nitride's K centre (a dangling bond on Si with three N behind it), HSE06 had the neutral's spin on that Si, as measured, at 6 of 6 sites, and the measured negative U at 2 of 6 sites (with no value at 1). The mean of its two levels was 1.22 eV too low (27% of the gap). This is no independent check. "}, {"for": ["25%: a vacancy of N, with Al₀.₂₅Ga₀.₇₅N"], "about": "Plane-wave PAW DFT, with waves that fade out about a cutoff of 510 eV and end at 561, the one k-point (¼, ¼, ¼) and 0.01 eV of Gaussian smearing. The meta-GGA r²SCAN and the screened hybrid HSE06 each relaxed all the atoms, at a fixed lattice. The learned potential PET-MAD proposed the forms. Each defect is in its lowest held charge, and a group such as OH is whole unless a note says otherwise. A layer's band edges are calculated apart, in the same functional on a k-mesh, and lined up by the potential at its inner atoms. They are the bulk material's, and lack a thin layer's confinement, though a monolayer's are those of the lone sheet. A crystal's have r²SCAN's shift from spin–orbit coupling, which nothing else has, and a glass's lie in the tails of its bands. Against 10 measured activation energies of H₂'s reaction with dangling bonds and of the H's loss, with zero-point terms, HSE06 was 0.35 eV off on average (16% of their size). That missed our marks, but beat predicting no change between like cases. The others' mean misses were: HISS 0.36 eV (17%), r²SCAN 0.39 eV (18%). At the Si and Ge of a channel, its barriers counted from H₂ in the gas were on average 0.33 eV too low (21%), and its energies to free an H atom 0.48 eV too high (18%). Some of the measured barriers count from H₂ dissolved in the oxide, which could move that first error by 0.1 eV (6%) either way. Those are all in Si, SiGe, SiC or SiO₂, and no other material's, passivant's or step's energy was checked. r²SCAN's anharmonic X–H stretches were on average 2.6% from 12 measured ones, some of them on free surfaces. That failed our check, as it did no better between like cases than predicting no change. Against 10 measured levels of dangling bonds at Si and SiC under SiO₂, HSE06 was 0.58 eV off on average (28% of the gap). That failed our check, as it did no better between like cases than predicting no change. On Si its +1/0 levels were on average 0.31 eV too low (28%), and its 0/−1 levels 0.13 eV too high (12%). On SiC those of a C adatom over a second-layer C, which may not be the measured centre, were 2.01 eV too high (62%). On the hollow site, which was tried afterwards, its +1/0 level was 0.43 eV too low (13%), and its 0/−1 level 0.92 eV too high (28%). Against 46 measured levels of main-group defects in bulk crystals, placed in the middle of such stacks' channels, HSE06 gave a value for 43, and was 0.13 eV off on average (7% of the gap). That missed our marks, but beat predicting no change between like cases. Against 24 measured levels of transition metals placed likewise, HSE06 was 0.18 eV off on average (13% of the gap). That passed our check. Against 9 measured levels in insulators, which are less surely assigned, HSE06 gave a value for 7, and was 0.54 eV off on average (8% of the insulator's calculated gap), mostly too low. That missed our marks, but beat predicting no change between like cases. Against 36 measured valence offsets at insulators, HSE06 was 0.73 eV off on average (36% of their size), mostly too low. That missed our marks, but beat predicting no change between like cases. HSE06's isotropic hyperfine couplings were a median of 22% from 9 measured ones. That missed our marks, but beat predicting no change between like cases. For Si₃N₄ on the polar faces of Al₀.₂₅Ga₀.₇₅N, the HSE06 barrier for holes from Al₀.₂₅Ga₀.₇₅N into amorphous Si₃N₄, at its (0001) face, is 0.83 eV (19% of the latter layer's calculated gap) under one laboratory's measurement. For Si₃N₄ on the polar faces of Al₀.₂₅Ga₀.₇₅N, the HSE06 barrier for electrons from Al₀.₂₅Ga₀.₇₅N into amorphous Si₃N₄, at its (0001) face, is 0.70 eV (94%) over one laboratory's measurement. At the nitride's K centre (a dangling bond on Si with three N behind it), HSE06 had the neutral's spin on that Si, as measured, at 6 of 6 sites, and the measured negative U at 2 of 6 sites (with no value at 1). The mean of its two levels was 1.22 eV too low (27% of the gap). This is no independent check. "}], "members": [{"member": "0%: a vacancy of N, with GaN", "note": "In HSE06 these two charges are never the lowest together. ", "HSE06": 3.13, "HISS": 3.24, "TASK": 3.07, "r²SCAN": 2.48}, {"member": "25%: a vacancy of N, with Al₀.₂₅Ga₀.₇₅N", "note": "In HSE06 these two charges are never the lowest together. In HSE06's charge −2 the passivant has left the defect's own atoms, and bonds to Si221 and Si232. In HSE06's charge −3 the passivant has left the defect's own atoms, and bonds to Si221 and Si232.", "HSE06": 3.18, "HISS": 3.34, "TASK": 3.22, "r²SCAN": 2.53}], "agreement": {"margin": 0.05, "HISS against HSE06": {"on_each_member's_sign": {"agree": 2, "disagree": 0}, "on_each_pair's_order": {"agree": 0, "disagree": 0, "too_close_to_tell": 1}, "mean_difference": 0.135, "mean_absolute_difference_as_percent_of_the_mean_size": 4.3, "mean_absolute_difference_in_changes_between_members_as_percent_of_their_mean_size": 100.0}, "TASK against HSE06": {"on_each_member's_sign": {"agree": 2, "disagree": 0}, "on_each_pair's_order": {"agree": 0, "disagree": 0, "too_close_to_tell": 1}, "mean_difference": -0.01, "mean_absolute_difference_as_percent_of_the_mean_size": 1.6, "mean_absolute_difference_in_changes_between_members_as_percent_of_their_mean_size": 200.0}, "r²SCAN against HSE06": {"on_each_member's_sign": {"agree": 2, "disagree": 0}, "on_each_pair's_order": {"agree": 0, "disagree": 0, "too_close_to_tell": 1}, "mean_difference": -0.65, "mean_absolute_difference_as_percent_of_the_mean_size": 20.6, "mean_absolute_difference_in_changes_between_members_as_percent_of_their_mean_size": 0.0}}}, {"quantity": "the level +1/−1 with the passivant, in eV over the valence edge of the material that each member names", "methods_and_checks": [{"for": ["0%: a vacancy of N, with GaN"], "about": "Plane-wave PAW DFT, with waves that fade out about a cutoff of 510 eV and end at 561, the one k-point (¼, ¼, ¼) and 0.01 eV of Gaussian smearing. The meta-GGA r²SCAN and the screened hybrid HSE06 each relaxed all the atoms, at a fixed lattice. The learned potential PET-MAD proposed the forms. Each defect is in its lowest held charge, and a group such as OH is whole unless a note says otherwise. A layer's band edges are calculated apart, in the same functional on a k-mesh, and lined up by the potential at its inner atoms. They are the bulk material's, and lack a thin layer's confinement, though a monolayer's are those of the lone sheet. A crystal's have r²SCAN's shift from spin–orbit coupling, which nothing else has, and a glass's lie in the tails of its bands. Against 10 measured activation energies of H₂'s reaction with dangling bonds and of the H's loss, with zero-point terms, HSE06 was 0.35 eV off on average (16% of their size). That missed our marks, but beat predicting no change between like cases. The others' mean misses were: HISS 0.36 eV (17%), r²SCAN 0.39 eV (18%). At the Si and Ge of a channel, its barriers counted from H₂ in the gas were on average 0.33 eV too low (21%), and its energies to free an H atom 0.48 eV too high (18%). Some of the measured barriers count from H₂ dissolved in the oxide, which could move that first error by 0.1 eV (6%) either way. Those are all in Si, SiGe, SiC or SiO₂, and no other material's, passivant's or step's energy was checked. r²SCAN's anharmonic X–H stretches were on average 2.6% from 12 measured ones, some of them on free surfaces. That failed our check, as it did no better between like cases than predicting no change. Against 10 measured levels of dangling bonds at Si and SiC under SiO₂, HSE06 was 0.58 eV off on average (28% of the gap). That failed our check, as it did no better between like cases than predicting no change. On Si its +1/0 levels were on average 0.31 eV too low (28%), and its 0/−1 levels 0.13 eV too high (12%). On SiC those of a C adatom over a second-layer C, which may not be the measured centre, were 2.01 eV too high (62%). On the hollow site, which was tried afterwards, its +1/0 level was 0.43 eV too low (13%), and its 0/−1 level 0.92 eV too high (28%). Against 46 measured levels of main-group defects in bulk crystals, placed in the middle of such stacks' channels, HSE06 gave a value for 43, and was 0.13 eV off on average (7% of the gap). That missed our marks, but beat predicting no change between like cases. Against 24 measured levels of transition metals placed likewise, HSE06 was 0.18 eV off on average (13% of the gap). That passed our check. Against 9 measured levels in insulators, which are less surely assigned, HSE06 gave a value for 7, and was 0.54 eV off on average (8% of the insulator's calculated gap), mostly too low. That missed our marks, but beat predicting no change between like cases. Against 36 measured valence offsets at insulators, HSE06 was 0.73 eV off on average (36% of their size), mostly too low. That missed our marks, but beat predicting no change between like cases. HSE06's isotropic hyperfine couplings were a median of 22% from 9 measured ones. That missed our marks, but beat predicting no change between like cases. For Si₃N₄ on the polar faces of GaN, the HSE06 barrier for holes from amorphous Si₃N₄ into GaN, at its (0001) face, is 0.10 eV (23%) over the median of 4 laboratories' measurements, which span 1.6 eV. For Si₃N₄ on the polar faces of GaN, the HSE06 barrier for holes from GaN into amorphous Si₃N₄, at its (000-1) face, is 0.51 eV (11% of the latter layer's calculated gap) under the median of 2 laboratories' measurements. At the nitride's K centre (a dangling bond on Si with three N behind it), HSE06 had the neutral's spin on that Si, as measured, at 6 of 6 sites, and the measured negative U at 2 of 6 sites (with no value at 1). The mean of its two levels was 1.22 eV too low (27% of the gap). This is no independent check. "}, {"for": ["25%: a vacancy of N, with Al₀.₂₅Ga₀.₇₅N"], "about": "Plane-wave PAW DFT, with waves that fade out about a cutoff of 510 eV and end at 561, the one k-point (¼, ¼, ¼) and 0.01 eV of Gaussian smearing. The meta-GGA r²SCAN and the screened hybrid HSE06 each relaxed all the atoms, at a fixed lattice. The learned potential PET-MAD proposed the forms. Each defect is in its lowest held charge, and a group such as OH is whole unless a note says otherwise. A layer's band edges are calculated apart, in the same functional on a k-mesh, and lined up by the potential at its inner atoms. They are the bulk material's, and lack a thin layer's confinement, though a monolayer's are those of the lone sheet. A crystal's have r²SCAN's shift from spin–orbit coupling, which nothing else has, and a glass's lie in the tails of its bands. Against 10 measured activation energies of H₂'s reaction with dangling bonds and of the H's loss, with zero-point terms, HSE06 was 0.35 eV off on average (16% of their size). That missed our marks, but beat predicting no change between like cases. The others' mean misses were: HISS 0.36 eV (17%), r²SCAN 0.39 eV (18%). At the Si and Ge of a channel, its barriers counted from H₂ in the gas were on average 0.33 eV too low (21%), and its energies to free an H atom 0.48 eV too high (18%). Some of the measured barriers count from H₂ dissolved in the oxide, which could move that first error by 0.1 eV (6%) either way. Those are all in Si, SiGe, SiC or SiO₂, and no other material's, passivant's or step's energy was checked. r²SCAN's anharmonic X–H stretches were on average 2.6% from 12 measured ones, some of them on free surfaces. That failed our check, as it did no better between like cases than predicting no change. Against 10 measured levels of dangling bonds at Si and SiC under SiO₂, HSE06 was 0.58 eV off on average (28% of the gap). That failed our check, as it did no better between like cases than predicting no change. On Si its +1/0 levels were on average 0.31 eV too low (28%), and its 0/−1 levels 0.13 eV too high (12%). On SiC those of a C adatom over a second-layer C, which may not be the measured centre, were 2.01 eV too high (62%). On the hollow site, which was tried afterwards, its +1/0 level was 0.43 eV too low (13%), and its 0/−1 level 0.92 eV too high (28%). Against 46 measured levels of main-group defects in bulk crystals, placed in the middle of such stacks' channels, HSE06 gave a value for 43, and was 0.13 eV off on average (7% of the gap). That missed our marks, but beat predicting no change between like cases. Against 24 measured levels of transition metals placed likewise, HSE06 was 0.18 eV off on average (13% of the gap). That passed our check. Against 9 measured levels in insulators, which are less surely assigned, HSE06 gave a value for 7, and was 0.54 eV off on average (8% of the insulator's calculated gap), mostly too low. That missed our marks, but beat predicting no change between like cases. Against 36 measured valence offsets at insulators, HSE06 was 0.73 eV off on average (36% of their size), mostly too low. That missed our marks, but beat predicting no change between like cases. HSE06's isotropic hyperfine couplings were a median of 22% from 9 measured ones. That missed our marks, but beat predicting no change between like cases. For Si₃N₄ on the polar faces of Al₀.₂₅Ga₀.₇₅N, the HSE06 barrier for holes from Al₀.₂₅Ga₀.₇₅N into amorphous Si₃N₄, at its (0001) face, is 0.83 eV (19% of the latter layer's calculated gap) under one laboratory's measurement. For Si₃N₄ on the polar faces of Al₀.₂₅Ga₀.₇₅N, the HSE06 barrier for electrons from Al₀.₂₅Ga₀.₇₅N into amorphous Si₃N₄, at its (0001) face, is 0.70 eV (94%) over one laboratory's measurement. At the nitride's K centre (a dangling bond on Si with three N behind it), HSE06 had the neutral's spin on that Si, as measured, at 6 of 6 sites, and the measured negative U at 2 of 6 sites (with no value at 1). The mean of its two levels was 1.22 eV too low (27% of the gap). This is no independent check. "}], "members": [{"member": "0%: a vacancy of N, with GaN", "HSE06": 2.27, "HISS": 2.46, "TASK": 2.07, "r²SCAN": 1.68}, {"member": "25%: a vacancy of N, with Al₀.₂₅Ga₀.₇₅N", "note": "In HSE06's charge −2 the passivant has left the defect's own atoms, and bonds to Si221 and Si232. In HSE06's charge −3 the passivant has left the defect's own atoms, and bonds to Si221 and Si232.", "HSE06": 2.39, "HISS": 2.61, "TASK": 2.21, "r²SCAN": 1.79}], "agreement": {"margin": 0.05, "HISS against HSE06": {"on_each_member's_sign": {"agree": 2, "disagree": 0}, "on_each_pair's_order": {"agree": 1, "disagree": 0}, "mean_difference": 0.205, "mean_absolute_difference_as_percent_of_the_mean_size": 8.8, "mean_absolute_difference_in_changes_between_members_as_percent_of_their_mean_size": 25.0}, "TASK against HSE06": {"on_each_member's_sign": {"agree": 2, "disagree": 0}, "on_each_pair's_order": {"agree": 1, "disagree": 0}, "mean_difference": -0.19, "mean_absolute_difference_as_percent_of_the_mean_size": 8.2, "mean_absolute_difference_in_changes_between_members_as_percent_of_their_mean_size": 16.7}, "r²SCAN against HSE06": {"on_each_member's_sign": {"agree": 2, "disagree": 0}, "on_each_pair's_order": {"agree": 1, "disagree": 0}, "mean_difference": -0.595, "mean_absolute_difference_as_percent_of_the_mean_size": 25.5, "mean_absolute_difference_in_changes_between_members_as_percent_of_their_mean_size": 8.3}}}, {"quantity": "the level 0/−1 with the passivant, in eV over the valence edge of the material that each member names", "methods_and_checks": [{"for": ["0%: a vacancy of N, with GaN"], "about": "Plane-wave PAW DFT, with waves that fade out about a cutoff of 510 eV and end at 561, the one k-point (¼, ¼, ¼) and 0.01 eV of Gaussian smearing. The meta-GGA r²SCAN and the screened hybrid HSE06 each relaxed all the atoms, at a fixed lattice. The learned potential PET-MAD proposed the forms. Each defect is in its lowest held charge, and a group such as OH is whole unless a note says otherwise. A layer's band edges are calculated apart, in the same functional on a k-mesh, and lined up by the potential at its inner atoms. They are the bulk material's, and lack a thin layer's confinement, though a monolayer's are those of the lone sheet. A crystal's have r²SCAN's shift from spin–orbit coupling, which nothing else has, and a glass's lie in the tails of its bands. Against 10 measured activation energies of H₂'s reaction with dangling bonds and of the H's loss, with zero-point terms, HSE06 was 0.35 eV off on average (16% of their size). That missed our marks, but beat predicting no change between like cases. The others' mean misses were: HISS 0.36 eV (17%), r²SCAN 0.39 eV (18%). At the Si and Ge of a channel, its barriers counted from H₂ in the gas were on average 0.33 eV too low (21%), and its energies to free an H atom 0.48 eV too high (18%). Some of the measured barriers count from H₂ dissolved in the oxide, which could move that first error by 0.1 eV (6%) either way. Those are all in Si, SiGe, SiC or SiO₂, and no other material's, passivant's or step's energy was checked. r²SCAN's anharmonic X–H stretches were on average 2.6% from 12 measured ones, some of them on free surfaces. That failed our check, as it did no better between like cases than predicting no change. Against 10 measured levels of dangling bonds at Si and SiC under SiO₂, HSE06 was 0.58 eV off on average (28% of the gap). That failed our check, as it did no better between like cases than predicting no change. On Si its +1/0 levels were on average 0.31 eV too low (28%), and its 0/−1 levels 0.13 eV too high (12%). On SiC those of a C adatom over a second-layer C, which may not be the measured centre, were 2.01 eV too high (62%). On the hollow site, which was tried afterwards, its +1/0 level was 0.43 eV too low (13%), and its 0/−1 level 0.92 eV too high (28%). Against 46 measured levels of main-group defects in bulk crystals, placed in the middle of such stacks' channels, HSE06 gave a value for 43, and was 0.13 eV off on average (7% of the gap). That missed our marks, but beat predicting no change between like cases. Against 24 measured levels of transition metals placed likewise, HSE06 was 0.18 eV off on average (13% of the gap). That passed our check. Against 9 measured levels in insulators, which are less surely assigned, HSE06 gave a value for 7, and was 0.54 eV off on average (8% of the insulator's calculated gap), mostly too low. That missed our marks, but beat predicting no change between like cases. Against 36 measured valence offsets at insulators, HSE06 was 0.73 eV off on average (36% of their size), mostly too low. That missed our marks, but beat predicting no change between like cases. HSE06's isotropic hyperfine couplings were a median of 22% from 9 measured ones. That missed our marks, but beat predicting no change between like cases. For Si₃N₄ on the polar faces of GaN, the HSE06 barrier for holes from amorphous Si₃N₄ into GaN, at its (0001) face, is 0.10 eV (23%) over the median of 4 laboratories' measurements, which span 1.6 eV. For Si₃N₄ on the polar faces of GaN, the HSE06 barrier for holes from GaN into amorphous Si₃N₄, at its (000-1) face, is 0.51 eV (11% of the latter layer's calculated gap) under the median of 2 laboratories' measurements. At the nitride's K centre (a dangling bond on Si with three N behind it), HSE06 had the neutral's spin on that Si, as measured, at 6 of 6 sites, and the measured negative U at 2 of 6 sites (with no value at 1). The mean of its two levels was 1.22 eV too low (27% of the gap). This is no independent check. "}, {"for": ["25%: a vacancy of N, with Al₀.₂₅Ga₀.₇₅N"], "about": "Plane-wave PAW DFT, with waves that fade out about a cutoff of 510 eV and end at 561, the one k-point (¼, ¼, ¼) and 0.01 eV of Gaussian smearing. The meta-GGA r²SCAN and the screened hybrid HSE06 each relaxed all the atoms, at a fixed lattice. The learned potential PET-MAD proposed the forms. Each defect is in its lowest held charge, and a group such as OH is whole unless a note says otherwise. A layer's band edges are calculated apart, in the same functional on a k-mesh, and lined up by the potential at its inner atoms. They are the bulk material's, and lack a thin layer's confinement, though a monolayer's are those of the lone sheet. A crystal's have r²SCAN's shift from spin–orbit coupling, which nothing else has, and a glass's lie in the tails of its bands. Against 10 measured activation energies of H₂'s reaction with dangling bonds and of the H's loss, with zero-point terms, HSE06 was 0.35 eV off on average (16% of their size). That missed our marks, but beat predicting no change between like cases. The others' mean misses were: HISS 0.36 eV (17%), r²SCAN 0.39 eV (18%). At the Si and Ge of a channel, its barriers counted from H₂ in the gas were on average 0.33 eV too low (21%), and its energies to free an H atom 0.48 eV too high (18%). Some of the measured barriers count from H₂ dissolved in the oxide, which could move that first error by 0.1 eV (6%) either way. Those are all in Si, SiGe, SiC or SiO₂, and no other material's, passivant's or step's energy was checked. r²SCAN's anharmonic X–H stretches were on average 2.6% from 12 measured ones, some of them on free surfaces. That failed our check, as it did no better between like cases than predicting no change. Against 10 measured levels of dangling bonds at Si and SiC under SiO₂, HSE06 was 0.58 eV off on average (28% of the gap). That failed our check, as it did no better between like cases than predicting no change. On Si its +1/0 levels were on average 0.31 eV too low (28%), and its 0/−1 levels 0.13 eV too high (12%). On SiC those of a C adatom over a second-layer C, which may not be the measured centre, were 2.01 eV too high (62%). On the hollow site, which was tried afterwards, its +1/0 level was 0.43 eV too low (13%), and its 0/−1 level 0.92 eV too high (28%). Against 46 measured levels of main-group defects in bulk crystals, placed in the middle of such stacks' channels, HSE06 gave a value for 43, and was 0.13 eV off on average (7% of the gap). That missed our marks, but beat predicting no change between like cases. Against 24 measured levels of transition metals placed likewise, HSE06 was 0.18 eV off on average (13% of the gap). That passed our check. Against 9 measured levels in insulators, which are less surely assigned, HSE06 gave a value for 7, and was 0.54 eV off on average (8% of the insulator's calculated gap), mostly too low. That missed our marks, but beat predicting no change between like cases. Against 36 measured valence offsets at insulators, HSE06 was 0.73 eV off on average (36% of their size), mostly too low. That missed our marks, but beat predicting no change between like cases. HSE06's isotropic hyperfine couplings were a median of 22% from 9 measured ones. That missed our marks, but beat predicting no change between like cases. For Si₃N₄ on the polar faces of Al₀.₂₅Ga₀.₇₅N, the HSE06 barrier for holes from Al₀.₂₅Ga₀.₇₅N into amorphous Si₃N₄, at its (0001) face, is 0.83 eV (19% of the latter layer's calculated gap) under one laboratory's measurement. For Si₃N₄ on the polar faces of Al₀.₂₅Ga₀.₇₅N, the HSE06 barrier for electrons from Al₀.₂₅Ga₀.₇₅N into amorphous Si₃N₄, at its (0001) face, is 0.70 eV (94%) over one laboratory's measurement. At the nitride's K centre (a dangling bond on Si with three N behind it), HSE06 had the neutral's spin on that Si, as measured, at 6 of 6 sites, and the measured negative U at 2 of 6 sites (with no value at 1). The mean of its two levels was 1.22 eV too low (27% of the gap). This is no independent check. "}], "members": [{"member": "0%: a vacancy of N, with GaN", "note": "In HSE06 these two charges are never the lowest together. ", "HSE06": 1.41, "HISS": 1.69, "TASK": 1.07, "r²SCAN": 0.88}, {"member": "25%: a vacancy of N, with Al₀.₂₅Ga₀.₇₅N", "note": "In HSE06 these two charges are never the lowest together. In HSE06's charge −2 the passivant has left the defect's own atoms, and bonds to Si221 and Si232. In HSE06's charge −3 the passivant has left the defect's own atoms, and bonds to Si221 and Si232.", "HSE06": 1.59, "HISS": 1.89, "TASK": 1.2, "r²SCAN": 1.04}], "agreement": {"margin": 0.05, "HISS against HSE06": {"on_each_member's_sign": {"agree": 2, "disagree": 0}, "on_each_pair's_order": {"agree": 1, "disagree": 0}, "mean_difference": 0.29, "mean_absolute_difference_as_percent_of_the_mean_size": 19.3, "mean_absolute_difference_in_changes_between_members_as_percent_of_their_mean_size": 11.1}, "TASK against HSE06": {"on_each_member's_sign": {"agree": 2, "disagree": 0}, "on_each_pair's_order": {"agree": 1, "disagree": 0}, "mean_difference": -0.365, "mean_absolute_difference_as_percent_of_the_mean_size": 24.3, "mean_absolute_difference_in_changes_between_members_as_percent_of_their_mean_size": 27.8}, "r²SCAN against HSE06": {"on_each_member's_sign": {"agree": 2, "disagree": 0}, "on_each_pair's_order": {"agree": 1, "disagree": 0}, "mean_difference": -0.54, "mean_absolute_difference_as_percent_of_the_mean_size": 36.0, "mean_absolute_difference_in_changes_between_members_as_percent_of_their_mean_size": 11.1}}}]}